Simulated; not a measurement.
{"material": "amorphous Zr₅₈La₄₂ oxide", "family": "optical oxide films and glasses", "design": {"base": "Zr", "second": "La", "second_percent": 42, "third": null, "third_percent": 0, "fourth": null, "fourth_percent": 0}, "nominal_atomic_percent": {"La": 15.05, "O": 64.16, "Zr": 20.79}, "method": "One cell of this glass, which learned potentials quenched from the melt and DFT then relaxed. One cell's values scatter about the glass's. Springs kept the hot anions from pairing. So fast a quench leaves more disorder than a real glass has, and the composition may really crystallise or unmix. VASP then calculated the cells in r²SCAN+rVV10 at one k-point, without spin. A learned potential proposes how the ions follow a strain or a field, and directions in which it slides are pinned. That can leave one cell's modulus a fifth too high. The moduli are Voigt's averages, an upper bound. Neighbours are counted within 1.32 times the cation's usual distance to its three nearest anions, and their means are over the cations. The mean bond length averages each kind of bond's median. The formation energy is from the elements' crystals and molecules, with no correction. The electrons' responses are plain r²SCAN's. The spectrum is of independent electrons on a finer mesh, with the empty bands raised by HSE06's shift. Tauc's line is fitted where α is 30,000 to 200,000 per cm, and no gap is given where it ends well below the cells' lowest transitions. The index is at 633 nm, from ε∞ in a finite field, with that spectrum's dispersion.", "check_against_measurements": {"summary": "Against measurements on dense films and bulk glasses of oxides and oxynitrides, this method's mean error, and its root-mean-square error in a change, were: density 1% low and 5% (45 cases); Young's modulus 18% low and 21% (29 cases); index 1% high and 3% (34 cases); dielectric constant κ 3% low and 37% (76 cases); Tauc gap 13% low and 23% (31 cases, and 1 with no value). Over amorphous materials of all sorts, they were 1% high and 2% for 50 bond lengths, and 1% high and 13% for 53 coordination numbers. No formation energy or thermal conductivity was compared.", "properties": {"density": {"bar": "met", "least_change_taken_as_resolved": "12%"}, "Young's modulus": {"bar": "missed, with an error in a change of 21% (23% among films), against a bar of 11% and 64% for predicting no change", "least_change_taken_as_resolved": "26%"}, "refractive index": {"bar": "missed, with an error in a change of 4.1% among films, against a bar of 3.5% and 19% for predicting no change", "least_change_taken_as_resolved": "7%"}, "dielectric constant κ": {"bar": "missed, with an error in a change of 37% (45% among films), against a bar of 15% and 90% for predicting no change", "least_change_taken_as_resolved": "57%"}, "Tauc gap": {"bar": "missed, with an error in a change of 23%, against a bar of 9% and 39% for predicting no change", "least_change_taken_as_resolved": "26%"}, "mean bond length": {"bar": "missed, with an error in a change of 2.7% among films, against a bar of 2% and 22% for predicting no change", "least_change_taken_as_resolved": "4%"}, "mean coordination number": {"bar": "missed, with an error in a change of 13% (15% among films), against a bar of 10% and 69% for predicting no change", "least_change_taken_as_resolved": "17%"}}}, "known_limit": "In the comparison with measurements, five of nine films with much La or Zr had a calculated κ of 1.6 to 1.8 times the measured one, though two of LaLuO₃ had a third too little. So a rise in κ that comes from adding either may not be real.", "atoms_in_the_cell": {"La": 14, "O": 63, "Zr": 21}, "density_g_per_cm3": 5.602, "youngs_modulus_gpa": 90.962, "mean_coordination": 6.314, "mean_bond_length_angstrom": 2.266, "formation_energy_ev_per_atom": -3.676, "static_dielectric_constant": 23.9, "refractive_index": 2.096, "tauc_gap_ev": 5.257, "bulk_modulus_gpa": 81.882, "shear_modulus_gpa": 34.59, "electronic_dielectric_constant": 4.252, "hse06_gap_between_levels_at_gamma_ev": 5.322, "failures": [], "structure_from_the_learned_potential": {"cubic_cell_side_angstrom": 11.306, "positions_angstrom": {"La": [[10.46, 9.905, 6.829], [4.668, 10.856, 10.538], [3.232, 10.275, 7.2], [0.074, 5.393, 10.506], [4.749, 2.28, 4.61], [2.34, 1.8, 1.458], [6.733, 11.299, 2.039], [8.211, 10.9, 9.738], [2.712, 5.332, 2.466], [3.661, 5.137, 6.711], [9.708, 2.277, 7.76], [6.273, 7.497, 0.745], [7.904, 3.993, 10.754], [10.538, 4.042, 2.617]], "O": [[8.407, 3.32, 3.248], [2.983, 7.734, 6.821], [4.573, 9.08, 0.953], [1.487, 11.208, 2.63], [4.311, 6.311, 8.763], [6.579, 4.853, 1.368], [4.159, 1.812, 11.144], [0.052, 3.116, 9.379], [1.292, 1.099, 10.491], [8.853, 1.894, 10.038], [4.279, 9.156, 9.01], [2.325, 4.133, 0.208], [6.218, 0.823, 9.172], [5.786, 9.374, 6.804], [7.267, 3.574, 8.526], [4.138, 3.389, 2.52], [0.835, 1.747, 7.071], [4.031, 6.437, 0.639], [7.401, 9.647, 3.747], [1.417, 3.443, 3.291], [6.783, 2.036, 0.927], [1.773, 5.425, 8.51], [0.192, 6.84, 4.015], [6.071, 4.373, 4.733], [9.309, 7.389, 1.857], [10.044, 3.766, 0.363], [4.67, 9.118, 3.956], [11.27, 1.922, 1.583], [5.333, 3.216, 6.928], [9.305, 8.113, 5.567], [2.853, 3.104, 5.676], [9.16, 0.495, 6.304], [6.86, 7.046, 2.984], [8.811, 0.588, 2.793], [0.459, 7.425, 6.495], [5.315, 4.115, 10.337], [10.385, 11.12, 0.376], [6.004, 6.205, 6.818], [8.914, 5.857, 4.182], [10.382, 9.435, 3.16], [8.869, 5.752, 7.241], [0.532, 5.908, 1.496], [6.933, 7.583, 9.474], [8.989, 9.142, 8.367], [2.177, 8.234, 2.641], [0.508, 8.712, 0.374], [10.55, 0.101, 9.028], [4.134, 0.012, 5.25], [9.007, 5.956, 10.337], [1.913, 9.735, 5.138], [6.685, 0.839, 4.555], [2.135, 7.077, 10.359], [10.773, 1.587, 4.261], [6.998, 9.998, 0.148], [3.343, 3.535, 8.791], [3.501, 0.925, 8.499], [2.971, 6.063, 4.647], [11.151, 4.33, 5.665], [1.186, 9.544, 8.484], [2.493, 10.156, 11.044], [8.425, 3.141, 5.973], [10.909, 7.194, 8.979], [4.225, 0.532, 2.622]], "Zr": [[1.873, 2.165, 8.768], [0.951, 2.781, 5.206], [3.15, 10.348, 3.544], [5.24, 2.539, 8.84], [1.573, 7.425, 8.348], [10.643, 1.872, 10.943], [5.498, 7.772, 8.119], [3.38, 5.268, 10.183], [10.249, 6.229, 5.699], [8.572, 8.048, 3.65], [8.634, 1.618, 4.597], [5.93, 10.169, 5.046], [5.235, 3.183, 0.867], [7.225, 5.021, 3.298], [7.055, 4.473, 6.723], [8.887, 7.139, 8.762], [11.226, 7.809, 2.083], [2.764, 8.303, 0.601], [10.728, 0.067, 2.484], [1.863, 7.686, 4.964], [0.593, 10.343, 10.326]]}}, "structure_relaxed_by_dft": {"cubic_cell_side_angstrom": 11.3, "positions_angstrom": {"La": [[10.512, 9.92, 6.8], [4.675, 10.838, 10.537], [3.212, 10.28, 7.204], [0.074, 5.398, 10.508], [4.742, 2.303, 4.633], [2.351, 1.785, 1.427], [6.685, 11.268, 2.042], [8.228, 10.864, 9.749], [2.694, 5.318, 2.46], [3.678, 5.144, 6.699], [9.704, 2.26, 7.74], [6.327, 7.496, 0.725], [7.916, 3.973, 10.739], [10.54, 4.007, 2.616]], "O": [[8.397, 3.322, 3.246], [3.012, 7.738, 6.821], [4.6, 9.058, 0.973], [1.46, 11.248, 2.696], [4.293, 6.318, 8.773], [6.608, 4.859, 1.347], [4.19, 1.814, 11.113], [0.061, 3.131, 9.346], [1.313, 1.111, 10.464], [8.85, 1.879, 10.017], [4.203, 9.115, 9.054], [2.289, 4.122, 0.2], [6.229, 0.789, 9.151], [5.722, 9.43, 6.851], [7.261, 3.551, 8.517], [4.153, 3.382, 2.513], [0.822, 1.722, 7.04], [4.034, 6.4, 0.653], [7.334, 9.623, 3.77], [1.446, 3.39, 3.259], [6.789, 2.015, 0.932], [1.785, 5.409, 8.515], [0.202, 6.89, 4.015], [6.087, 4.389, 4.746], [9.276, 7.441, 1.833], [10.044, 3.759, 0.348], [4.555, 9.065, 4.079], [11.261, 1.91, 1.558], [5.332, 3.215, 6.92], [9.327, 8.116, 5.578], [2.841, 3.108, 5.694], [9.179, 0.482, 6.269], [6.862, 7.049, 2.984], [8.769, 0.563, 2.797], [0.505, 7.379, 6.494], [5.332, 4.107, 10.329], [10.387, 11.112, 0.362], [6.014, 6.214, 6.845], [8.935, 5.87, 4.151], [10.353, 9.446, 3.163], [8.883, 5.737, 7.211], [0.502, 5.911, 1.516], [6.936, 7.658, 9.451], [9.055, 9.142, 8.377], [2.169, 8.268, 2.63], [0.506, 8.695, 0.356], [10.575, 0.142, 9.023], [4.084, 0.048, 5.239], [8.968, 5.967, 10.321], [1.837, 9.756, 5.184], [6.652, 0.838, 4.575], [2.133, 7.057, 10.374], [10.735, 1.597, 4.221], [7.009, 9.977, 0.168], [3.362, 3.531, 8.784], [3.498, 0.924, 8.49], [2.969, 6.054, 4.634], [11.148, 4.313, 5.585], [1.189, 9.531, 8.496], [2.488, 10.19, 11.129], [8.426, 3.136, 5.966], [10.913, 7.16, 8.95], [4.232, 0.48, 2.596]], "Zr": [[1.874, 2.178, 8.728], [0.955, 2.75, 5.176], [3.103, 10.36, 3.568], [5.247, 2.515, 8.837], [1.594, 7.41, 8.354], [10.653, 1.87, 10.903], [5.471, 7.784, 8.119], [3.39, 5.25, 10.185], [10.274, 6.217, 5.678], [8.577, 8.072, 3.661], [8.6, 1.611, 4.583], [5.873, 10.168, 5.066], [5.263, 3.187, 0.869], [7.23, 5.039, 3.291], [7.068, 4.47, 6.721], [8.889, 7.135, 8.735], [11.207, 7.825, 2.079], [2.783, 8.297, 0.608], [10.698, 0.094, 2.49], [1.894, 7.699, 4.964], [0.606, 10.341, 10.336]]}}, "run_times": ["melt and quench on the learned potential PET-MAD-S 1.6, 6 runs (98 to 103 atoms): 8,258 to 15,128 s each on 4 vCPUs (AMD EPYC).", "r²SCAN+rVV10 relaxation in VASP, 6 runs (98 to 103 atoms): 631 to 994 s each on 16 vCPUs (AMD EPYC, Intel Xeon).", "r²SCAN response to a field in VASP, 4 runs (98 to 103 atoms): 1,781 to 3,157 s each on 16 vCPUs (AMD EPYC, Intel Xeon).", "r²SCAN+rVV10 force constants in VASP, 4 runs (98 to 103 atoms): 882 to 1,643 s each on 16 vCPUs (AMD EPYC, Intel Xeon).", "r²SCAN+rVV10 elastic constants in VASP, 6 runs (98 to 103 atoms): 1,070 to 3,351 s each on 16 vCPUs (AMD EPYC, Intel Xeon).", "HSE06 levels in VASP, 4 runs (98 to 103 atoms): 393 to 617 s each on 16 vCPUs (AMD EPYC, Intel Xeon).", "r²SCAN optical spectrum in VASP, 4 runs (98 to 103 atoms): 985 to 1,576 s each on 16 vCPUs (AMD EPYC, Intel Xeon).", "r²SCAN response to a field in VASP (again, by damped steps, as the Born charges had missed their sum rule) (98 atoms): 6,436 s on 16 vCPUs (AMD EPYC)."]}